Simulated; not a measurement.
{"series": "CHOH* → HCO* + H*, on the clean faces of conductors", "what_changes": "the face", "about": "These values are gathered from the members' own records, and the series may have further members that aren't given here. A pair of members is compared in the methods that have both. The methods disagree on it if two put it in opposite orders, each by more than any stated margin, and it's otherwise too close to tell if one is within that margin. Signs are counted likewise. A percentage is null where the mean size is within the margin. Agreement between methods doesn't show that they're right.", "quantities": [{"quantity": "the reaction's energy, in eV", "methods_and_checks": ["Plane-wave PAW DFT. rev-vdW-DF2 made the structures and vibrations, from starts that learned potentials proposed, and r²SCAN+rVV10, optB88-vdW and RPBE are single points on those structures. optB88-vdW is close kin to rev-vdW-DF2, so their agreement shows little, and RPBE has no dispersion, so it binds large fragments too weakly. A star marks what is adsorbed. Each fragment is alone in its cell on a clean face, where a film that grows is crowded and rough. Energies are electronic, with no zero-point energy unless they say so. Against 9 binding energies of H, O and small molecules on Ru, Rh and Ir, derived from measurements, the mean absolute error was 0.33 eV (29% of the mean size) in rev-vdW-DF2, 0.49 (43%) in r²SCAN+rVV10, 0.33 (29%) in optB88-vdW and 0.29 (25%) in RPBE. In rev-vdW-DF2, all of them were too strong. RPBE's error is mostly that of NH₃ and two alkanes, which it binds too weakly or not at all. In rev-vdW-DF2, 7 differences between them of over 0.2 eV (0.61 on average) were 25% off, and 100% had the right sign. So rev-vdW-DF2 missed our pass mark (0.2 eV and 25%, with differences under 50% off and 85% right in sign). Trends between faces are barely tested. No measured case had a halogen, a precursor or a large ligand, or was on Mo or a compound."], "members": [{"member": "Al₃Sc(111)", "rev-vdW-DF2": -0.63, "r²SCAN+rVV10": -0.61, "optB88-vdW": -0.71, "RPBE": -0.47}, {"member": "Al₃Ta(110)", "rev-vdW-DF2": -0.19, "r²SCAN+rVV10": -0.13, "optB88-vdW": -0.25, "RPBE": -0.11}, {"member": "Al₃Ti(110)", "rev-vdW-DF2": -0.62, "r²SCAN+rVV10": -0.62, "optB88-vdW": -0.64, "RPBE": -0.47}, {"member": "C49-TiSi₂(021)", "r²SCAN+rVV10": -0.71, "optB88-vdW": -0.67, "RPBE": -0.71}, {"member": "C54-TiSi₂(111)", "rev-vdW-DF2": -0.8, "r²SCAN+rVV10": -0.81, "optB88-vdW": -0.85, "RPBE": -0.67}, {"member": "C54-TiSi₂(131)", "rev-vdW-DF2": -0.8, "r²SCAN+rVV10": -0.75, "optB88-vdW": -0.81, "RPBE": -0.74}, {"member": "Co(0001)", "rev-vdW-DF2": -0.52, "r²SCAN+rVV10": -0.7, "optB88-vdW": -0.56, "RPBE": -0.4}, {"member": "CoAl(110)", "rev-vdW-DF2": -1.12, "r²SCAN+rVV10": -1.34, "optB88-vdW": -1.1, "RPBE": -0.99}, {"member": "CoSi(100)", "rev-vdW-DF2": -0.41, "r²SCAN+rVV10": -0.39, "optB88-vdW": -0.45, "RPBE": -0.41}, {"member": "CoSi₂(110)", "rev-vdW-DF2": -0.35, "r²SCAN+rVV10": -0.45, "optB88-vdW": -0.4, "RPBE": -0.22}, {"member": "CoSi₂(111)", "rev-vdW-DF2": -0.5, "r²SCAN+rVV10": -0.61, "optB88-vdW": -0.48, "RPBE": -0.43}, {"member": "CsCl-type RuSi(110)", "rev-vdW-DF2": -0.17, "r²SCAN+rVV10": -0.16, "optB88-vdW": -0.18, "RPBE": -0.03}, {"member": "Cu(111)", "rev-vdW-DF2": -0.18, "r²SCAN+rVV10": -0.35, "optB88-vdW": -0.2, "RPBE": -0.12}, {"member": "D0₂₃-ZrAl₃(110)", "rev-vdW-DF2": -0.77, "r²SCAN+rVV10": -0.77, "optB88-vdW": -0.8, "RPBE": -0.43}, {"member": "HfN(100)", "rev-vdW-DF2": -1.34, "r²SCAN+rVV10": -1.54, "optB88-vdW": -1.47, "RPBE": -1.46}, {"member": "HfSi(210)", "rev-vdW-DF2": -0.5, "r²SCAN+rVV10": -0.46, "optB88-vdW": -0.51, "RPBE": -0.45}, {"member": "Ir(100)", "rev-vdW-DF2": -0.55, "r²SCAN+rVV10": -0.69, "optB88-vdW": -0.52, "RPBE": -0.33}, {"member": "Ir(111)", "rev-vdW-DF2": -0.3, "r²SCAN+rVV10": -0.4, "optB88-vdW": -0.29, "RPBE": -0.14}, {"member": "Ir(211)", "rev-vdW-DF2": -0.57, "r²SCAN+rVV10": -0.68, "optB88-vdW": -0.58, "RPBE": -0.56}, {"member": "IrAl(110)", "rev-vdW-DF2": -0.62, "optB88-vdW": -0.68, "RPBE": -0.52}, {"member": "IrSi(011)", "rev-vdW-DF2": -0.71, "r²SCAN+rVV10": -0.94, "optB88-vdW": -0.66, "RPBE": -0.66}, {"member": "MnP-type RhSi(011)", "rev-vdW-DF2": -0.41, "r²SCAN+rVV10": -0.45, "optB88-vdW": -0.46, "RPBE": -0.35}, {"member": "Mo(110)", "rev-vdW-DF2": -1.48, "r²SCAN+rVV10": -1.59, "optB88-vdW": -1.51, "RPBE": -1.37}, {"member": "Mo(111)", "rev-vdW-DF2": -0.85, "r²SCAN+rVV10": -0.97, "optB88-vdW": -0.85, "RPBE": -0.84}, {"member": "Mo(321)", "rev-vdW-DF2": -1.49, "r²SCAN+rVV10": -1.71, "optB88-vdW": -1.53, "RPBE": -1.53}, {"member": "Mo₃Si(110)", "rev-vdW-DF2": -0.06, "r²SCAN+rVV10": 0.03, "optB88-vdW": -0.03, "RPBE": 0.01}, {"member": "Mo₅Si₃(110)", "rev-vdW-DF2": -0.72, "r²SCAN+rVV10": -0.76, "optB88-vdW": -0.76, "RPBE": -0.66}, {"member": "NbSi₂(10-12)", "note": "CHOH* moves an atom of the slab by 1.11 Å, so it doesn't simply lie on the face as that was cut.", "rev-vdW-DF2": -0.73, "r²SCAN+rVV10": -0.77, "optB88-vdW": -0.71, "RPBE": -0.63}, {"member": "Ni(111)", "rev-vdW-DF2": -0.49, "r²SCAN+rVV10": -0.54, "optB88-vdW": -0.54, "RPBE": -0.39}, {"member": "NiAl(100)", "rev-vdW-DF2": -1.5, "r²SCAN+rVV10": -1.54, "optB88-vdW": -1.61, "RPBE": -1.4}, {"member": "NiAl(110)", "rev-vdW-DF2": -0.55, "optB88-vdW": -0.51, "RPBE": -0.6}, {"member": "NiSi(010)", "rev-vdW-DF2": -0.75, "r²SCAN+rVV10": -0.89, "optB88-vdW": -0.79, "RPBE": -0.68}, {"member": "NiSi(111)", "rev-vdW-DF2": -1.19, "r²SCAN+rVV10": -1.28, "optB88-vdW": -1.26, "RPBE": -1.22}, {"member": "NiSi₂(111)", "rev-vdW-DF2": -0.53, "r²SCAN+rVV10": -0.59, "optB88-vdW": -0.59, "RPBE": -0.44}, {"member": "Ni₂Al₃(10-11)", "rev-vdW-DF2": -1.54, "r²SCAN+rVV10": -1.72, "optB88-vdW": -1.65, "RPBE": -1.31}, {"member": "Pt(111)", "rev-vdW-DF2": -0.07, "r²SCAN+rVV10": -0.11, "optB88-vdW": -0.08, "RPBE": -0.15}, {"member": "PtSi(011)", "rev-vdW-DF2": -0.72, "r²SCAN+rVV10": -0.91, "optB88-vdW": -0.72, "RPBE": -0.67}, {"member": "Rh(100)", "rev-vdW-DF2": -0.69, "r²SCAN+rVV10": -0.85, "optB88-vdW": -0.67, "RPBE": -0.46}, {"member": "Rh(111)", "rev-vdW-DF2": -0.52, "r²SCAN+rVV10": -0.63, "optB88-vdW": -0.49, "RPBE": -0.38}, {"member": "Rh(211)", "rev-vdW-DF2": -0.31, "r²SCAN+rVV10": -0.52, "optB88-vdW": -0.22, "RPBE": 0.07}, {"member": "RhAl(110)", "rev-vdW-DF2": -0.74, "r²SCAN+rVV10": -0.82, "optB88-vdW": -0.76, "RPBE": -0.61}, {"member": "Ru(0001)", "rev-vdW-DF2": -0.62, "r²SCAN+rVV10": -0.69, "optB88-vdW": -0.59, "RPBE": -0.57}, {"member": "Ru(10-11)", "rev-vdW-DF2": -1.01, "r²SCAN+rVV10": -1.11, "optB88-vdW": -0.98, "RPBE": -0.86}, {"member": "Ru(10-15)", "rev-vdW-DF2": -0.85, "r²SCAN+rVV10": -1.01, "optB88-vdW": -0.75, "RPBE": -0.5}, {"member": "RuAl(100)", "rev-vdW-DF2": -0.81, "r²SCAN+rVV10": -0.49, "optB88-vdW": -1.02, "RPBE": -0.87}, {"member": "RuAl(110)", "rev-vdW-DF2": -0.9, "r²SCAN+rVV10": -1.01, "optB88-vdW": -0.88, "RPBE": -0.8}, {"member": "ScSi(010)", "rev-vdW-DF2": -1.37, "r²SCAN+rVV10": -1.42, "optB88-vdW": -1.44, "RPBE": -1.25}, {"member": "TaSi₂(10-12)", "note": "CHOH* moves an atom of the slab by 1.13 Å, so it doesn't simply lie on the face as that was cut.", "rev-vdW-DF2": -0.63, "r²SCAN+rVV10": -0.67, "optB88-vdW": -0.6, "RPBE": -0.52}, {"member": "TiN(100)", "rev-vdW-DF2": -0.05, "r²SCAN+rVV10": -0.12, "optB88-vdW": -0.14, "RPBE": -0.09}, {"member": "Ti₅Si₃(0001)", "note": "CHOH* has no spin in r²SCAN+rVV10, which would make the slab a stronger magnet. Its energy includes rev-vdW-DF2's change with spin less the clean slab's, of -0.03 eV. CHOH* had the program's warning on its electronic state: unconfirmed state. HCO* has no spin in r²SCAN+rVV10, which would make the slab a stronger magnet. Its energy includes rev-vdW-DF2's change with spin less the clean slab's, of -0.01 eV. HCO* had the program's warning on its electronic state: unconfirmed state. H* has no spin in r²SCAN+rVV10, which would make the slab a stronger magnet. Its energy includes rev-vdW-DF2's change with spin less the clean slab's, of -0.03 eV. H* had the program's warning on its electronic state: changed order, unconfirmed state.", "rev-vdW-DF2": -2.33, "r²SCAN+rVV10": -2.4, "optB88-vdW": -2.33, "RPBE": -2.03}, {"member": "W(110)", "rev-vdW-DF2": -1.54, "r²SCAN+rVV10": -1.71, "optB88-vdW": -1.53, "RPBE": -1.45}, {"member": "ZrSi₂(021)", "rev-vdW-DF2": -0.68, "r²SCAN+rVV10": -0.71, "optB88-vdW": -0.72, "RPBE": -0.68}, {"member": "hexagonal MoSi₂(10-11)", "rev-vdW-DF2": -0.8, "r²SCAN+rVV10": -0.84, "optB88-vdW": -0.9, "RPBE": -0.36}, {"member": "tetragonal MoSi₂(110)", "rev-vdW-DF2": -1.01, "r²SCAN+rVV10": -1.0, "optB88-vdW": -1.03, "RPBE": -0.83}, {"member": "tetragonal MoSi₂(112)", "note": "CHOH* moves distant atoms of the slab by up to 0.43 Å, so its energy may include a change of the face itself.", "rev-vdW-DF2": -0.58, "r²SCAN+rVV10": -0.64, "optB88-vdW": -0.64, "RPBE": -0.49}, {"member": "tetragonal WSi₂(112)", "note": "CHOH* moves distant atoms of the slab by up to 0.43 Å, so its energy may include a change of the face itself.", "rev-vdW-DF2": -0.66, "r²SCAN+rVV10": -0.69, "optB88-vdW": -0.74, "RPBE": -0.55}, {"member": "β-Mo₂N(001)", "note": "CHOH* had the program's warning on its electronic state: density in vacuum.", "rev-vdW-DF2": -1.11, "r²SCAN+rVV10": -1.07, "optB88-vdW": -1.05, "RPBE": -0.95}, {"member": "γ-TiAl(110)", "rev-vdW-DF2": -1.33, "r²SCAN+rVV10": -1.32, "optB88-vdW": -1.44, "RPBE": -1.03}, {"member": "δ-Ni₂Si(100)", "rev-vdW-DF2": -0.46, "r²SCAN+rVV10": -0.56, "optB88-vdW": -0.41, "RPBE": -0.4}, {"member": "ε-TaN(10-11)", "rev-vdW-DF2": -1.99, "r²SCAN+rVV10": -2.16, "optB88-vdW": -2.0, "RPBE": -1.78}, {"member": "η₂-CuAl(001)", "rev-vdW-DF2": -0.54, "r²SCAN+rVV10": -0.54, "optB88-vdW": -0.62, "RPBE": -0.6}, {"member": "θ-CuAl₂(001)", "rev-vdW-DF2": -0.43, "r²SCAN+rVV10": -0.23, "optB88-vdW": -0.55, "RPBE": -0.45}, {"member": "θ-CuAl₂(101)", "note": "HCO* moves an atom of the slab by 0.89 Å, so it doesn't simply lie on the face as that was cut.", "rev-vdW-DF2": -0.54, "r²SCAN+rVV10": -0.75, "optB88-vdW": -0.61, "RPBE": -0.31}]}, {"quantity": "the barrier, as the rise from the reactants to the highest of them, the top and the products, in eV", "methods_and_checks": ["Plane-wave PAW DFT. rev-vdW-DF2 made the structures and vibrations, from starts that learned potentials proposed, and r²SCAN+rVV10, optB88-vdW and RPBE are single points on those structures. optB88-vdW is close kin to rev-vdW-DF2, so their agreement shows little, and RPBE has no dispersion, so it binds large fragments too weakly. A star marks what is adsorbed. Each fragment is alone in its cell on a clean face, where a film that grows is crowded and rough. Energies are electronic, with no zero-point energy unless they say so. Against 15 barriers of small molecules on Ru, Rh, Ir and NiAl, derived from measurements (three are those of functionals that match molecular beams, one of them RPBE), the mean absolute error was 0.41 eV (46% of the mean size) in rev-vdW-DF2, 0.50 (55%) in r²SCAN+rVV10, 0.35 (39%) in optB88-vdW and 0.16 (18%) in RPBE. On average rev-vdW-DF2 put the 7 from the gas 0.56 eV (77%) too low, the 5 splittings on the surface 0.29 eV (31%) too low and the 3 recombinations 0.28 eV (22%) too high. In rev-vdW-DF2, 29 differences between them of over 0.2 eV (0.87 on average) were 58% off, and 86% had the right sign. So rev-vdW-DF2 missed our pass mark (0.2 eV and 25%, with differences under 50% off and 85% right in sign). RPBE met it. Trends between faces are barely tested. No measured case had a halogen, a precursor or a large ligand, or was on Mo or a silicide."], "members": [{"member": "Al₃Sc(111)", "rev-vdW-DF2": 0.67, "r²SCAN+rVV10": 0.77, "optB88-vdW": 0.69, "RPBE": 0.71}, {"member": "Al₃Ta(110)", "note": "The minimum just after the top lies 0.22 eV below the products apart, so the way back from there is that much higher.", "rev-vdW-DF2": 0.91, "r²SCAN+rVV10": 1.01, "optB88-vdW": 0.93, "RPBE": 0.82}, {"member": "Al₃Ti(110)", "rev-vdW-DF2": 0.51, "r²SCAN+rVV10": 0.63, "optB88-vdW": 0.56, "RPBE": 0.7}, {"member": "C49-TiSi₂(021)", "rev-vdW-DF2": 0.38, "r²SCAN+rVV10": 0.47, "optB88-vdW": 0.42, "RPBE": 0.4}, {"member": "C54-TiSi₂(111)", "rev-vdW-DF2": 0.53, "r²SCAN+rVV10": 0.62, "optB88-vdW": 0.54, "RPBE": 0.55}, {"member": "C54-TiSi₂(131)", "rev-vdW-DF2": 0.53, "r²SCAN+rVV10": 0.6, "optB88-vdW": 0.56, "RPBE": 0.56}, {"member": "Co(0001)", "rev-vdW-DF2": 0.77, "r²SCAN+rVV10": 0.68, "optB88-vdW": 0.72, "RPBE": 0.72}, {"member": "CoAl(110)", "rev-vdW-DF2": 0.61, "r²SCAN+rVV10": 0.67, "optB88-vdW": 0.61, "RPBE": 0.5}, {"member": "CoSi(100)", "rev-vdW-DF2": 0.45, "r²SCAN+rVV10": 0.61, "optB88-vdW": 0.45, "RPBE": 0.42}, {"member": "CoSi₂(110)", "rev-vdW-DF2": 0.53, "r²SCAN+rVV10": 0.53, "optB88-vdW": 0.6, "RPBE": 0.78}, {"member": "CoSi₂(111)", "r²SCAN+rVV10": 0.74, "RPBE": 0.63}, {"member": "CsCl-type RuSi(110)", "rev-vdW-DF2": 0.55, "r²SCAN+rVV10": 0.67, "optB88-vdW": 0.54, "RPBE": 0.62}, {"member": "Cu(111)", "rev-vdW-DF2": 0.66, "r²SCAN+rVV10": 0.7, "optB88-vdW": 0.66, "RPBE": 0.67}, {"member": "D0₂₃-ZrAl₃(110)", "rev-vdW-DF2": 0.6, "r²SCAN+rVV10": 0.66, "optB88-vdW": 0.66, "RPBE": 0.96}, {"member": "HfN(100)", "rev-vdW-DF2": 0.59, "r²SCAN+rVV10": 0.61, "optB88-vdW": 0.66}, {"member": "HfSi(210)", "rev-vdW-DF2": 0.75, "r²SCAN+rVV10": 0.82, "optB88-vdW": 0.79, "RPBE": 0.79}, {"member": "Ir(100)", "rev-vdW-DF2": 0.48, "r²SCAN+rVV10": 0.54, "optB88-vdW": 0.47, "RPBE": 0.46}, {"member": "Ir(111)", "rev-vdW-DF2": 0.39, "r²SCAN+rVV10": 0.44, "optB88-vdW": 0.4, "RPBE": 0.45}, {"member": "Ir(211)", "rev-vdW-DF2": 0.68, "r²SCAN+rVV10": 0.72, "optB88-vdW": 0.68, "RPBE": 0.71}, {"member": "IrAl(110)", "rev-vdW-DF2": 0.38, "r²SCAN+rVV10": 0.46, "optB88-vdW": 0.38, "RPBE": 0.42}, {"member": "IrSi(011)", "rev-vdW-DF2": 0.61, "r²SCAN+rVV10": 0.44, "optB88-vdW": 0.76, "RPBE": 0.72}, {"member": "MnP-type RhSi(011)", "rev-vdW-DF2": 0.46, "r²SCAN+rVV10": 0.51, "optB88-vdW": 0.47, "RPBE": 0.43}, {"member": "Mo(110)", "r²SCAN+rVV10": 0.69, "optB88-vdW": 0.67, "RPBE": 0.7}, {"member": "Mo(111)", "rev-vdW-DF2": 0.38, "r²SCAN+rVV10": 0.43, "optB88-vdW": 0.43, "RPBE": 0.44}, {"member": "Mo(321)", "rev-vdW-DF2": 0.43, "r²SCAN+rVV10": 0.49, "optB88-vdW": 0.47, "RPBE": 0.5}, {"member": "Mo₃Si(110)", "rev-vdW-DF2": 0.66, "r²SCAN+rVV10": 0.74, "optB88-vdW": 0.68, "RPBE": 0.68}, {"member": "Mo₅Si₃(110)", "rev-vdW-DF2": 0.78, "r²SCAN+rVV10": 0.83, "optB88-vdW": 0.81, "RPBE": 0.85}, {"member": "NbSi₂(10-12)", "note": "CHOH* moves an atom of the slab by 1.11 Å, so it doesn't simply lie on the face as that was cut. The top moves an atom of the slab by 1.09 Å, so it doesn't simply lie on the face as that was cut.", "rev-vdW-DF2": 0.47, "r²SCAN+rVV10": 0.56, "optB88-vdW": 0.48, "RPBE": 0.51}, {"member": "Ni(111)", "rev-vdW-DF2": 0.73, "r²SCAN+rVV10": 0.84, "optB88-vdW": 0.71, "RPBE": 0.79}, {"member": "NiAl(100)", "rev-vdW-DF2": 0.45, "r²SCAN+rVV10": 0.6, "optB88-vdW": 0.44, "RPBE": 0.48}, {"member": "NiAl(110)", "rev-vdW-DF2": 0.6, "r²SCAN+rVV10": 0.67, "optB88-vdW": 0.63, "RPBE": 0.67}, {"member": "NiSi(010)", "rev-vdW-DF2": 0.57, "r²SCAN+rVV10": 0.64, "optB88-vdW": 0.62, "RPBE": 0.7}, {"member": "NiSi(111)", "rev-vdW-DF2": 0.45, "r²SCAN+rVV10": 0.51, "optB88-vdW": 0.5, "RPBE": 0.48}, {"member": "NiSi₂(111)", "rev-vdW-DF2": 0.43, "r²SCAN+rVV10": 0.46, "optB88-vdW": 0.42, "RPBE": 0.4}, {"member": "Ni₂Al₃(10-11)", "r²SCAN+rVV10": 0.71, "RPBE": 0.81}, {"member": "Pt(111)", "rev-vdW-DF2": 0.29, "r²SCAN+rVV10": 0.32, "optB88-vdW": 0.28, "RPBE": 0.27}, {"member": "PtSi(011)", "rev-vdW-DF2": 0.4, "r²SCAN+rVV10": 0.46, "optB88-vdW": 0.41, "RPBE": 0.41}, {"member": "Rh(100)", "note": "Further bonds part past its top.", "rev-vdW-DF2": 0.53, "r²SCAN+rVV10": 0.58, "optB88-vdW": 0.56, "RPBE": 0.61}, {"member": "Rh(111)", "rev-vdW-DF2": 0.54, "r²SCAN+rVV10": 0.6, "optB88-vdW": 0.51, "RPBE": 0.51}, {"member": "Rh(211)", "rev-vdW-DF2": 0.64, "r²SCAN+rVV10": 0.68, "optB88-vdW": 0.68, "RPBE": 0.77}, {"member": "RhAl(110)", "rev-vdW-DF2": 0.35, "r²SCAN+rVV10": 0.38, "optB88-vdW": 0.38, "RPBE": 0.39}, {"member": "Ru(0001)", "rev-vdW-DF2": 0.73, "r²SCAN+rVV10": 0.82, "optB88-vdW": 0.77, "RPBE": 0.77}, {"member": "Ru(10-11)", "rev-vdW-DF2": 0.63, "r²SCAN+rVV10": 0.68, "optB88-vdW": 0.67, "RPBE": 0.76}, {"member": "Ru(10-15)", "rev-vdW-DF2": 0.62, "r²SCAN+rVV10": 0.67, "optB88-vdW": 0.67, "RPBE": 0.8}, {"member": "RuAl(100)", "rev-vdW-DF2": 0.62, "r²SCAN+rVV10": 0.68}, {"member": "RuAl(110)", "note": "Further bonds part past its top.", "rev-vdW-DF2": 0.69, "r²SCAN+rVV10": 0.83, "optB88-vdW": 0.72, "RPBE": 0.56}, {"member": "ScSi(010)", "rev-vdW-DF2": 0.58, "r²SCAN+rVV10": 0.67, "optB88-vdW": 0.61, "RPBE": 0.62}, {"member": "TaSi₂(10-12)", "note": "CHOH* moves an atom of the slab by 1.13 Å, so it doesn't simply lie on the face as that was cut. The top moves an atom of the slab by 1.09 Å, so it doesn't simply lie on the face as that was cut.", "rev-vdW-DF2": 0.46, "r²SCAN+rVV10": 0.55, "optB88-vdW": 0.48, "RPBE": 0.5}, {"member": "TiN(100)", "rev-vdW-DF2": 0.49, "r²SCAN+rVV10": 0.51, "optB88-vdW": 0.55, "RPBE": 0.56}, {"member": "Ti₅Si₃(0001)", "note": "CHOH* has no spin in r²SCAN+rVV10, which would make the slab a stronger magnet. Its energy includes rev-vdW-DF2's change with spin less the clean slab's, of -0.03 eV. CHOH* had the program's warning on its electronic state: unconfirmed state. HCO* has no spin in r²SCAN+rVV10, which would make the slab a stronger magnet. Its energy includes rev-vdW-DF2's change with spin less the clean slab's, of -0.01 eV. HCO* had the program's warning on its electronic state: unconfirmed state. H* has no spin in r²SCAN+rVV10, which would make the slab a stronger magnet. Its energy includes rev-vdW-DF2's change with spin less the clean slab's, of -0.03 eV. H* had the program's warning on its electronic state: changed order, unconfirmed state. The top has no spin in r²SCAN+rVV10, which would make the slab a stronger magnet. Its energy includes rev-vdW-DF2's change with spin less the clean slab's, of -0.02 eV. The top had the program's warning on its electronic state: unconfirmed state.", "rev-vdW-DF2": 0.58, "r²SCAN+rVV10": 0.68, "optB88-vdW": 0.63, "RPBE": 0.61}, {"member": "W(110)", "rev-vdW-DF2": 0.62, "r²SCAN+rVV10": 0.69, "RPBE": 0.62}, {"member": "ZrSi₂(021)", "rev-vdW-DF2": 0.49, "r²SCAN+rVV10": 0.61, "optB88-vdW": 0.49, "RPBE": 0.57}, {"member": "hexagonal MoSi₂(10-11)", "rev-vdW-DF2": 0.69, "r²SCAN+rVV10": 0.72, "optB88-vdW": 0.72, "RPBE": 1.03}, {"member": "tetragonal MoSi₂(110)", "rev-vdW-DF2": 0.41, "r²SCAN+rVV10": 0.48, "optB88-vdW": 0.45, "RPBE": 0.48}, {"member": "tetragonal MoSi₂(112)", "note": "CHOH* moves distant atoms of the slab by up to 0.43 Å, so its energy may include a change of the face itself.", "rev-vdW-DF2": 0.85, "r²SCAN+rVV10": 0.93, "optB88-vdW": 0.86, "RPBE": 0.77}, {"member": "tetragonal WSi₂(112)", "note": "CHOH* moves distant atoms of the slab by up to 0.43 Å, so its energy may include a change of the face itself.", "rev-vdW-DF2": 0.82, "r²SCAN+rVV10": 0.9, "optB88-vdW": 0.83, "RPBE": 0.74}, {"member": "β-Mo₂N(001)", "note": "CHOH* had the program's warning on its electronic state: density in vacuum.", "rev-vdW-DF2": 0.62, "r²SCAN+rVV10": 0.73, "optB88-vdW": 0.64, "RPBE": 0.73}, {"member": "γ-TiAl(110)", "rev-vdW-DF2": 0.38, "r²SCAN+rVV10": 0.46, "optB88-vdW": 0.34, "RPBE": 0.5}, {"member": "δ-Ni₂Si(100)", "rev-vdW-DF2": 0.39, "r²SCAN+rVV10": 0.44, "optB88-vdW": 0.41, "RPBE": 0.39}, {"member": "ε-TaN(10-11)", "rev-vdW-DF2": 0.49, "r²SCAN+rVV10": 0.46, "optB88-vdW": 0.53, "RPBE": 0.68}, {"member": "η₂-CuAl(001)", "rev-vdW-DF2": 0.61, "r²SCAN+rVV10": 0.73, "optB88-vdW": 0.63, "RPBE": 0.67}, {"member": "θ-CuAl₂(001)", "rev-vdW-DF2": 0.75, "r²SCAN+rVV10": 0.82, "optB88-vdW": 0.78, "RPBE": 0.85}, {"member": "θ-CuAl₂(101)", "note": "HCO* moves an atom of the slab by 0.89 Å, so it doesn't simply lie on the face as that was cut.", "rev-vdW-DF2": 0.66, "r²SCAN+rVV10": 0.89, "RPBE": 0.81}]}]}